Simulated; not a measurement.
{"formula": "Ag2AuNpCl8", "space_group": "P-1", "property": "refractive index and optical absorption", "method": {"name": "r²SCAN+rVV10 by independent particles, moved to HSE06's gap, without excitons, local fields, phonons or spin–orbit coupling", "program": "dft", "known_error": "We have no test on magnets, and in our tests on 54 other crystals with direct gaps over 1.2 eV, it missed the refractive index measured below the gap by 3% on average."}, "notes": ["Spin–orbit coupling, which is left out, splits a partly filled f shell, and may change the gap and this spectrum markedly.", "The onsets share the error of HSE06's gap. We have no test on such magnets, and in our tests on four magnetic dioxides of actinides HSE06 missed the measured gap by 0.3 eV on average.", "The remaining notes are on the crystal's structure and ground state.", "A partly filled 5f shell has several states in r²SCAN, and a calculation can end in one that is up to 0.1 eV per atom above the lowest, with another gap and another ranking of the magnetic orders.", "The ground state's moments on neptunium are the spins alone, without the orbital moments that spin–orbit coupling brings. The real moments on neptunium, and their order, may be quite different, or they may vanish.", "r²SCAN puts the filled 5f levels of neptunium too high and the empty ones too low, so the real gap may be much wider than r²SCAN's, as it was by 1.5 to 2 eV in our tests of three dioxides.", "r²SCAN+rVV10 can choose the wrong magnetic order, or give one to a crystal that really has none."], "caution": "Some of these results are doubtful; see the notes after them.", "structure": {"cell": {"a": 6.436, "b": 7.011, "c": 8.583, "alpha": 63.47, "beta": 73.58, "gamma": 62.85}, "sites": [["Ag", "2i", 0.4003, 0.525, 0.8034], ["Au", "1a", 0, 0, 0], ["Np", "1g", 0, 0.5, 0.5], ["Cl", "2i", 0.0616, 0.8945, 0.3105], ["Cl", "2i", -0.0048, 0.5415, 0.7883], ["Cl", "2i", 0.4094, 0.8205, 0.9323], ["Cl", "2i", 0.4467, 0.2666, 0.5027]], "relaxed_in": "r²SCAN+rVV10", "starting_structure": "a calculated one from the Alexandria database"}, "values": {"refractive_index_at_long_wavelengths": 2.06, "electronic_permittivity": 4.26, "refractive_index_at_589_nm": 2.29, "refractive_index_at_589_nm_by_polarisation": {"at 12° from b": 1.98, "nearly perpendicular to the bc plane": 2.33, "at 39° from c": 2.53}, "birefringence_at_long_wavelengths": 0.245, "birefringence_at_589_nm": 0.549, "abbe_number": null, "onset_of_direct_absorption_at_1_per_μm_eV": 1.66, "onset_above_band_gap_eV": 0.09, "onset_of_direct_absorption_at_10_per_μm_eV": 3.18, "direct_absorption_at_589_nm_per_μm": 3.8, "efficiency_of_an_ideal_solar_cell_0.5_μm_thick_by_direct_absorption_percent": 19.0}, "ground_state": {"method": "r²SCAN+rVV10", "program": "dft", "energy_above_hull_meV_per_atom": 46, "magnetic_order": "antiferromagnetic"}, "notes_on_the_results": {"notes": ["Every transition is moved up by 0.92 eV, which makes the least direct gap 1.66 eV, as in HSE06. The band gap in HSE06 is 1.57 eV, and without phonons nothing is absorbed between the two.", "The transition across r²SCAN+rVV10's least direct gap is weak: its Kane energy 2|p|²/m is 0.03 eV, as a mean over polarisations. No transition at that point up to 3.0 eV higher has a mean Kane energy of 1 eV.", "Some polarisation reaches 1 per μm at 1.66 eV, but from 1.78 to 2.03 eV none does, and only at 2.24 eV do they all. The first polarisation lies at 8° from c and the last at 18° from b, 49° apart. In between, the strongest absorption falls back to 0.00 per μm, at 1.90 eV.", "Up to 9 eV, the mean ε₂, smoothed by 0.1 eV, has peaks of 1.2 at 2.3 eV, 1.1 at 2.9 eV, 1.9 at 4.7 eV and 2.9 at 5.5 eV.", "Light of 589 nm lies above the direct gap, so the index there is the real part of a complex one, which we haven't tested and which can change fast with the wavelength. The mean index doesn't rise from 656 nm to 486, where it is 2.15 and 2.08, so it has no Abbe number.", "Sunlight (AM1.5G) offers 26.6 mA/cm² above the band gap of 1.57 eV, of which a film 500 nm thick on a mirror, with no reflection at its front, absorbs 16.4 by direct transitions. With only the radiative loss of a perfect absorber with that gap, a film's efficiency would be 19.0%. That is as uncertain as the absorption near the edge.", "The shift exceeds the gap that it corrects, so the strength of the absorption near the edge is uncertain. Where that absorption is strong, the index is uncertain too, even at long wavelengths. In a magnet one shift for all transitions is crude, and those within an ion's own shell, which colour many such crystals, are missing. With Np, spin–orbit coupling could lower the edge by anything from almost nothing to about 1.2 eV, and no value from this spectrum is corrected for that. If p, d or f levels of Au and Np form a band edge, spin–orbit coupling mixes them, which can brighten a weak or forbidden transition, though not one that parity forbids, and can shrink the spread between polarisations. r²SCAN+rVV10 misplaces the f levels of Np, so the transitions from or to them are unreliable.", "A weaker band lies below the main absorption, and the onset at 1 per μm may be either's.", "The remaining notes are on the crystal's structure and ground state.", "The crystal's relaxation moved far from the starting structure.", "A further run with spin–orbit coupling ended with markedly other moments than the ground state's, which may or may not be the coupling's doing."]}, "run_times": {"this_property": ["HSE06 single point with band energies, 2 runs (24 atoms, 18 k-points, bands at 6 k-points, spin-polarised): 6.3 to 11 min each on 32 vCPUs (AMD EPYC).", "PBEsol+U single point, 2 runs (24 atoms, 4 k-points, spin-polarised): 70 s to 1.7 min each on 4 vCPUs.", "PBEsol+U search for the lowest filling of the orbitals (24 atoms, 4 k-points, spin-polarised, light settings): 2.4 min on 4 vCPUs (Intel Xeon).", "r²SCAN+rVV10 single point with independent-particle optics, 2 runs (24 atoms, 72 k-points, spin-polarised): 5.6 min (1 k-point for the optics, 60 empty bands) and 39 min (135 empty bands, k·p interpolation between the k-points) on 16 vCPUs.", "Together these used 21 vCPU-hours."]}}